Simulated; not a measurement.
{"formula": "C10H8F5O4Re", "space_group": "P-1", "property": "Bader charges", "method": {"name": "r²SCAN+rVV10, with Bader's analysis of the density", "program": "our DFT code", "known_error": "In our tests on over 100 crystals, our DFT code's and VASP's mean charges of an element differed by 0.01 e in the median, and by about 0.3 e at most, in perchlorates, where our DFT code's match a calculation with all the electrons."}, "notes": ["Sites are numbered by element in the order of the structure's list, and are given only where an element's atoms differ by 0.05 e or more.", "A Bader charge is not an oxidation state: in a salt it's usually smaller, and in an alloy it also counts how the atoms share the space.", "Our own script averages the atoms' charges, and gives any maximum of the density on a bond between two like atoms of a non-metal or metalloid to those atoms.", "The values leave out spin–orbit coupling.", "The remaining notes are on the crystal's structure and ground state.", "In a crystal of molecules, the gap in r²SCAN+rVV10 was typically 35 to 45% narrower than by G₀W₀ in our tests."], "structure": {"cell": {"a": 6.496, "b": 9.313, "c": 9.881, "alpha": 71.57, "beta": 83.46, "gamma": 80.26}, "sites": [["Re", "2i", 0.0467, 0.0869, 0.3368], ["H", "2i", 0.0391, 0.4668, 0.6898], ["H", "2i", 0.1469, 0.795, 0.22], ["H", "2i", 0.1462, 0.306, 0.8268], ["H", "2i", 0.1251, 0.6937, 0.4067], ["H", "2i", 0.2715, 0.3871, 0.5062], ["H", "2i", 0.3798, 0.1173, 0.5404], ["H", "2i", 0.4041, 0.0811, 0.7264], ["H", "2i", 0.4411, 0.3472, 0.6457], ["C", "2i", 0.0391, 0.7505, 0.3106], ["C", "2i", 0.1072, 0.347, 0.7152], ["C", "2i", 0.2347, 0.8038, 0.7695], ["C", "2i", 0.2892, 0.8356, 0.8883], ["C", "2i", 0.2991, 0.3196, 0.6167], ["C", "2i", 0.3155, 0.1505, 0.6346], ["C", "2i", 0.3665, 0.6882, 0.7289], ["C", "2i", 0.4035, 0.3516, 0.0854], ["C", "2i", 0.4578, 0.3908, 0.1995], ["C", "2i", 0.4675, 0.7613, 0.9598], ["O", "2i", 0.0994, 0.1181, 0.6644], ["O", "2i", 0.1041, 0.2542, 0.3467], ["O", "2i", 0.178, 0.9426, 0.4843], ["O", "2i", 0.1875, 0.0629, 0.188], ["F", "2i", 0.1726, 0.9418, 0.9391], ["F", "2i", 0.2299, 0.4222, 0.0203], ["F", "2i", 0.3259, 0.6445, 0.6193], ["F", "2i", 0.342, 0.5062, 0.2378], ["F", "2i", 0.4841, 0.201, 0.9296]], "relaxed_in": "r²SCAN+rVV10", "starting_structure": "a measured one from the Crystallography Open Database"}, "values": {"mean_charges_e": {"Re": 2.85, "H": 0.05, "C": 0.38, "O": -0.92, "F": -0.67}, "charges_of_unlike_sites_e": {"C1": 0.4, "C2": 0.02, "C3": -0.17, "C4": 0.6, "C5": 0.03, "C6": 0.41, "C7": 0.59, "C8": 0.64, "C9": 0.63, "C10": 0.65, "O1": -1.11, "O2": -0.79, "O3": -1.0, "O4": -0.78}, "mean_basin_volumes_Å3": {"Re": 10.0, "H": 6.4, "C": 8.3, "O": 14.0, "F": 14.8}}, "ground_state": {"method": "r²SCAN+rVV10", "program": "our DFT code", "energy_above_hull_meV_per_atom": 353, "magnetic_order": "none"}, "notes_on_the_results": {"notes": ["The remaining notes are on the crystal's structure and ground state.", "Its volume ends 6% smaller than in the measured structure from which it began. The calculation leaves out thermal and zero-point expansion."]}, "run_times": {"this_property": ["Our DFT code, r²SCAN+rVV10 single point with Bader charges (56 atoms, 72 k-points): 45 s on 16 vCPUs (AMD EPYC)."]}}